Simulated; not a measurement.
{"step": "CH3OH* → CH2OH* + H*", "covered_by": "F*, 14 in the cell, or 13.6 a nm²", "face": "Ir(111)", "about": "Part of a network of reactions for the thermal atomic layer deposition of Ir on itself. The slab was cut from the crystal at rev-vdW-DF2's lattice (a = 3.859 Å), and is 11.1 Å thick, with its lowest 67% of atoms held. In rev-vdW-DF2's tests of this slab with Cl, CO and an adatom, a finer k-mesh than the energies' moved an energy of adsorption by up to 0.02 eV (1.0%), a wider cell (where the site was the same) by 0.05 eV (2.3%), and more held layers by 0.06 eV (2.9%), where the percentages are of those energies' mean size.", "method": "Plane-wave PAW DFT in our DFT code. rev-vdW-DF2 made the structures and vibrations, from starts that learned potentials proposed, and r²SCAN+rVV10, optB88-vdW and RPBE are single points on those structures. optB88-vdW is close kin to rev-vdW-DF2, so their agreement shows little. RPBE has no dispersion, so it binds large fragments too weakly, to the slab and to each other. A star marks what is adsorbed. Energies are electronic, with no zero-point energy unless they say so. PET-MAD ran with D3 dispersion. The slab is Ir96, with its lowest 64 atoms held, in a cell of 1.03 nm² by 27.5 Å, with a dipole correction. Its k-mesh is 2×2 shifted for structures and 3×3 shifted for energies, which are extrapolated from a Gaussian smearing of 0.2 eV. Each energy had a search for lower electronic states. rev-vdW-DF2's also tested for a magnet, and the other methods have spin only where it found one. In a bond or a structure the slab's atoms are marked (s) and the layer's (l), and z is from the slab's highest atom under the layer alone. Atoms count as bonded within 1.22 times the sum of their covalent radii plus 0.1 Å, and hollows of different stacking aren't told apart. Wavenumbers are with the slab held still, so by the reduced mass the stretch of a bond to one of its atoms is too low, by up to about half where that atom is much the lighter. The layer is held still too, so the stretch of a heavy atom's bond to one of its light atoms can be several times too low. The layer's copies are spectators, and whatever the equation names is added to them. Every structure has that same count, which stay whole on the slab but are arranged anew, and its energy is taken against the layer alone, as its own search arranged it, which needn't be the lowest way. What is added can squeeze the spectators into the rest of a small cell, which can cost more than on a wide face at this coverage. Only a metal atom that is added, bare or in a complex, may bond to spectators, and not if one of its ligands is their like. Any other bond to one counts as another species, and so as another step. Whether such a layer would form, or last at a process's temperature, isn't tested here. Each reactant and product is at its lowest found, in a cell of its own with the whole layer.", "the_layer_alone_in_rev-vdW-DF2": {"copies_by_their_bonds": {"F to 1 Ir": 14}}, "search": "The learned potential PET-MAD began 18 scans and 40 guesses with the bonds half made, tried tops in 112 further arrangements of the spectators, and refined the lowest. DFT tried 1 of its lowest paths, and a lower one may exist. Moves between sites, of the spectators too, are taken to be faster than the step.", "known_errors": ["Against 15 barriers of small molecules on Ru, Rh, Ir and NiAl, derived from measurements (three are those of functionals that match molecular beams, one of them RPBE), the mean absolute error was 0.41 eV (46% of the mean size) in rev-vdW-DF2, 0.50 (55%) in r²SCAN+rVV10, 0.35 (39%) in optB88-vdW and 0.16 (18%) in RPBE. On average rev-vdW-DF2 put the 7 from the gas 0.56 eV (77%) too low, the 5 splittings on the surface 0.29 eV (31%) too low and the 3 recombinations 0.28 eV (22%) too high. In rev-vdW-DF2, 29 differences between them of over 0.2 eV (0.87 on average) were 58% off, and 86% had the right sign. So rev-vdW-DF2 missed our pass mark (0.2 eV and 25%, with differences under 50% off and 85% right in sign). RPBE met it. Trends between faces are barely tested. No measured case had a halogen, a precursor or a large ligand, or was on Mo or a silicide.", "That check is of clean faces. Among spectators only two values were checked, water's binding among O on Ru and CO's barrier to burning among O on Rh (with 0.44 of a layer, against the measured 0.5), and the mean absolute error was 0.18 eV (20% of the mean size) in rev-vdW-DF2, 0.33 (37%) in r²SCAN+rVV10, 0.18 (21%) in optB88-vdW and 0.27 (30%) in RPBE. These are too few for a pass.", "A lower arrangement may exist. A fragment that is no step's reactant has seldom had such a start.", "Of 161 random states and tops on covered faces, a search twice as long from another seed found one lower by over 0.1 eV for 29 (18%), by 1.12 eV at most, and only a higher one for 25. It found one for 1 of the 2 that had none.", "In 14 random cases with no spin in the narrower cells, VASP's r²SCAN+rVV10 gave the saddles' heights over their two ends within 0.008 eV of this program's on average (1.0% of their mean size), and 0.04 eV at worst."], "outcome": "The top is a saddle that was converged on DFT's forces, with a negative curvature along its mode. DFT relaxations from its two sides gave the structures before and after it. Those could stop at 0.05 eV/Å, so either may be a shelf and no true minimum.", "top_above_the_reactants_eV": {"covered": {"rev-vdW-DF2": 0.66, "r²SCAN+rVV10": 0.58, "optB88-vdW": 0.78, "RPBE": 0.95, "range": "0.37 eV, 50% of their mean size (0.20 eV without RPBE)"}, "clean": {"rev-vdW-DF2": 0.72, "r²SCAN+rVV10": 0.75, "optB88-vdW": 0.81, "RPBE": 0.75}}, "top_above_the_free_molecule_eV": {"covered": {"rev-vdW-DF2": -1.31, "r²SCAN+rVV10": -1.74, "optB88-vdW": -1.27, "RPBE": 0.05, "range": "1.79 eV, 164% of their mean size (0.47 eV without RPBE)", "signs": "differ, but only by RPBE's"}, "clean": {"rev-vdW-DF2": 0.02, "r²SCAN+rVV10": -0.15, "optB88-vdW": 0.08, "RPBE": 0.71}}, "top_above_the_products_eV": {"covered": {"rev-vdW-DF2": 0.66, "r²SCAN+rVV10": 0.64, "optB88-vdW": 0.66, "RPBE": 0.57, "range": "0.09 eV, 14% of their mean size (0.02 eV without RPBE)"}, "clean": {"rev-vdW-DF2": 0.95, "r²SCAN+rVV10": 1.07, "optB88-vdW": 0.97, "RPBE": 0.76}}, "reaction_energy_eV": {"covered": {"rev-vdW-DF2": 0.0, "r²SCAN+rVV10": -0.06, "optB88-vdW": 0.12, "RPBE": 0.39, "range": "0.45 eV, 316% of their mean size (0.18 eV without RPBE)", "signs": "differ"}, "clean": {"rev-vdW-DF2": -0.22, "r²SCAN+rVV10": -0.32, "optB88-vdW": -0.16, "RPBE": -0.01}}, "rise_of_the_top_from_the_clean_face_eV": {"rev-vdW-DF2": -1.33, "r²SCAN+rVV10": -1.59, "optB88-vdW": -1.35, "RPBE": -0.65, "range": "0.94 eV, 76% of their mean size (0.26 eV without RPBE)", "signs": "agree"}, "rates": {"about": "By transition-state theory, at kT/h over the highest in free energy of the top and the two sides, with no tunnelling, diffusion or count of equivalent paths. Where two fragments meet, a constant is per site, and is to be multiplied by both coverages. The adsorbate's atoms vibrate harmonically on a rigid slab, with imaginary modes and those under 50 cm⁻¹ raised to that, which understates the entropy of what is loosely bound. They leave out the layer's own vibrations and the entropy of its arrangements.", "°C": [200, 300, 400], "forward": {"rev-vdW-DF2_zero_point_change_to_the_top_eV": -0.11, "rev-vdW-DF2_prefactor_over_the_top_at_300_°C_per_s": "1.6e+12", "log10_rate_constant_per_s": {"rev-vdW-DF2": [6.3, 7.3, 8.1], "r²SCAN+rVV10": [7.2, 8.1, 8.7], "optB88-vdW": [5.0, 6.3, 7.2], "RPBE": [3.1, 4.7, 5.9], "range": [4.1, 3.4, 2.8], "range_without_RPBE": [2.2, 1.8, 1.5]}}, "backward": {"rev-vdW-DF2_zero_point_change_to_the_top_eV": -0.02, "rev-vdW-DF2_prefactor_over_the_top_at_300_°C_per_s": "9.9e+12", "log10_rate_constant_per_s": {"rev-vdW-DF2": [6.2, 7.4, 8.3], "r²SCAN+rVV10": [6.4, 7.6, 8.4], "optB88-vdW": [6.1, 7.4, 8.2], "RPBE": [7.1, 8.2, 8.9], "range": [1.0, 0.8, 0.7], "range_without_RPBE": [0.3, 0.2, 0.2]}}, "from_the_gas": {"about": "Of an ideal gas that is trapped at every collision, and then either leaves or takes this step, on 15 sites a nm². It assumes a free way to where the path begins, which may be a ready hole in the layer, so the real chance may be orders of magnitude lower.", "collisions_per_site_and_s_at_10_Pa": [14000.0, 13000.0, 12000.0], "log10_chance_per_collision_if_the_way_in_is_free": {"rev-vdW-DF2": [0.0, 0.0, 0.0], "r²SCAN+rVV10": [0.0, 0.0, 0.0], "optB88-vdW": [0.0, 0.0, 0.0], "RPBE": [-5.4, -5.3, -5.2], "range": [5.4, 5.3, 5.2], "range_without_RPBE": [0.0, 0.0, 0.0]}}}, "in_rev-vdW-DF2": {"apart": {"CH3OH*": "O to 1 Ir", "CH2OH*": "C to 1 Ir; O to 1 Ir", "H*": "H to 1 Ir"}, "along_the_path": {"before": {"eV_against_the_top_on_the_structures_mesh": -0.64, "parting_C1–H2_Å": 1.1, "bonded": "O to 1 Ir"}, "top": {"eV_against_the_top_on_the_structures_mesh": 0.0, "parting_C1–H2_Å": 1.51, "bonded": "C to 1 Ir; H to 1 Ir; O to 1 Ir"}, "after": {"eV_against_the_top_on_the_structures_mesh": -0.13, "parting_C1–H2_Å": 1.93, "bonded": "C to 1 Ir; H to 1 Ir; O to 1 Ir"}}, "at_the_top": {"bonds_to_the_slab_Å": {"C1–Ir(s)": [2.28], "H2–Ir(s)": [1.62], "O5–Ir(s)": [2.14]}, "own_bonds_Å": {"C1–H3": 1.09, "C1–H4": 1.1, "C1–O5": 1.45, "O5–H6": 1.0}, "bader_charge_e": 0.45, "bader_charges_e": {"C1": 0.31, "H2": 0.13, "H3": 0.19, "H4": 0.14, "O5": -0.96, "H6": 0.64}, "work_function_eV": {"the_layer_alone": 8.56, "with_it": 7.69}, "wavenumbers_cm-1": "516i 199 243 303 364 388 665 771 865 878 1157 1234 1285 1381 2060 2989 3109 3209", "to_the_nearest_spectators_Å": ["H3–F(l) 1.91", "H6–F(l) 1.93", "H6–F(l) 1.95"], "structure_Å": "C1 0.00 0.00 2.27; H2 1.01 -0.91 1.59; H3 -0.75 -0.71 2.61; H4 0.85 0.13 2.94; O5 -0.62 1.29 2.06; H6 0.02 2.02 2.33; Ir(s) 0.40 -0.64 0.12; Ir(s) -0.95 1.65 -0.02; F(l) -2.52 -0.71 1.88; F(l) 1.89 1.78 1.89; F(l) 0.35 3.89 1.91"}}, "doubts": ["The barrier to getting through the layer from the gas has no estimate here, and may be what limits this step."], "run_times": ["a search for a fragment's layers with the learned potential PET-MAD (118 atoms): 2,085 s on 16 vCPUs (AMD EPYC).", "anneals by molecular dynamics, and relaxations with a learned potential, and not DFT (110 atoms): 94 s on one shared H100.", "relaxations with a learned potential, and not DFT (110 atoms): 1 s on one shared H100.", "rev-vdW-DF2 relaxation of a slab in our DFT code, 5 runs (110 atoms): 66 to 120 s each on 16 vCPUs (AMD EPYC).", "rev-vdW-DF2 single point on a slab in our DFT code, with a search for lower electronic states, 3 runs (110 to 116 atoms): 64 to 1,177 s each on 16 vCPUs (AMD EPYC, Intel Xeon).", "a search for a fragment's poses with the learned potential PET-MAD (102 atoms): 256 s on 16 vCPUs (AMD EPYC).", "a search for a step's saddles with the learned potential PET-MAD, 2 runs (102 to 116 atoms): 1,053 to 2,680 s each on 16 vCPUs (AMD EPYC).", "a search for a fragment's poses among spectators with the learned potential PET-MAD (116 atoms): 465 s on 16 vCPUs (AMD EPYC).", "rev-vdW-DF2 search for a saddle and its ends in our DFT code, with the learned potential PET-MAD choosing the steps (116 atoms): 889 s on 16 vCPUs (AMD EPYC).", "r²SCAN+rVV10 single point on a slab in our DFT code, with a search for lower electronic states, 2 runs (110 to 116 atoms): 309 to 861 s each on 16 vCPUs (AMD EPYC, Intel Xeon).", "optB88-vdW single point on a slab in our DFT code, with a search for lower electronic states, 2 runs (110 to 116 atoms): 61 to 78 s each on 16 vCPUs (AMD EPYC).", "RPBE single point on a slab in our DFT code, with a search for lower electronic states, 2 runs (110 to 116 atoms): 54 to 250 s each on 16 vCPUs (AMD EPYC, Intel Xeon).", "rev-vdW-DF2 force constants of an adsorbate by finite differences in our DFT code (116 atoms): 3,715 s on 16 vCPUs (Intel Xeon)."]}